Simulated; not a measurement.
{"formula": "Sr2La2Mn4O11", "space_group": "I4/mmm", "property": "altermagnetism and spin splitting", "method": {"name": "r²SCAN+U (U = 1.7 eV on Mn)", "program": "dft", "known_error": "Its classing of a given order agreed with a second analysis for all 137 antiferromagnets in our tests, so it is as sure as the calculated order and structure."}, "notes": ["The remaining notes are on the crystal's structure and ground state.", "r²SCAN+U can choose the wrong magnetic order, or give one to a crystal that really has none."], "caution": "The crystal's structure or ground state is in some doubt; see the notes after the results.", "values": {"is_altermagnet": false, "largest_spin_moment_within_a_sphere_μB": 3.26}, "structure": {"cell": {"a": 5.562, "c": 15.217}, "sites": [["Sr", "4c", 0, 0.5, 0], ["La", "4d", 0, 0.5, 0.25], ["Mn", "4e", 0, 0, 0.1204], ["Mn", "4e", 0, 0, 0.373], ["O", "2a", 0, 0, 0], ["O", "4e", 0, 0, 0.2421], ["O", "16m", 0.2415, 0.2415, 0.3756]], "relaxed_in": "r²SCAN+U (U = 1.7 eV on Mn)", "starting_structure": "a calculated one from the Alexandria database"}, "ground_state": {"method": "r²SCAN+U", "program": "dft", "energy_above_hull_meV_per_atom": 46, "magnetic_order": "antiferromagnetic"}, "notes_on_the_results": {"notes": ["In the calculated order, spins are opposed in all of the Mn1–Mn1 pairs at 3.66 Å and in none of the Mn1–Mn2 pairs at 3.84 Å. An element's sites are numbered as they come in the structure. The real crystal's pattern can be another.", "It isn't an altermagnet, since a translation takes one spin's atoms to the other's, which makes the two spins' bands the same at every k-point. None of the orders that were searched is one.", "The remaining notes are on the crystal's structure and ground state.", "The Mn ions lie on a symmetry axis and, by a rough count from the net moment, may have their d level partly filled, and no run started from a Jahn–Teller distortion that alternates from ion to ion. So r²SCAN+U could have missed a gap that needs such a distortion, or an order of the orbitals or charges.", "The crystal comes out as a metal with its U, which suits insulators: a U favours moments, and an order of charges or orbitals that would open a gap can be missed."]}}